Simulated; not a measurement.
{"formula": "Sr3Ag4In2", "space_group": "C2/m", "property": "orbital make-up of the electronic states", "method": {"name": "r²SCAN, with Löwdin's projections of the states", "program": "our DFT code", "known_error": "In our tests on 61 crystals, our DFT code and VASP agreed within 0.05 eV on a centre and 1 point on a share nine times in ten, but another choice of orbitals often changes a share by 10 to 60% of itself, and typically moves a centre by 0.1 eV, or by 0.3 for an early metal's d and 0.7 for a metal's p."}, "notes": ["Our DFT code projects the states on free atoms' orbitals, made orthogonal by Löwdin's method, and our own script averages over energy, so counts and shares are approximate.", "A shell's centre is the mean energy of the middle 80% of its filled states, over all its element's atoms, and its marks are the means around their 10% and 90% points. Its count includes its share of the bonds, so a formally empty shell has one too.", "Energies are from the Fermi level, and states are counted down to −12 eV, or −17 for In 5s and In 5p. A shell may have gaps between its marks, so its centre is a mean and needn't be a level. Weight in a distant band can pull a mark far out, and the centre too.", "Densities of states are of both spins, and are converged to about 5%, except beside narrow peaks and in dips. Those at the Fermi level are averaged over about 0.1 eV, so beside a steep edge they take in its tail.", "The rest of the states lies in shells that aren't named, such as most elements' outer s, or in no orbital, as between the atoms. Most metals' empty p shells aren't projected on, so their neighbours' counts and shares take in part of that weight.", "The empty d shell of Sr is projected on for the shares, and not for the counts.", "The d shell of Sr is wide enough to take in part of the neighbours' states, so its weight at the Fermi level can be too high.", "These states are calculated without spin–orbit coupling, which would split In 5p."], "values": {"filled_shells": {"Ag 4d": {"electrons_per_atom": 9.9, "centre_eV": -4.89, "lower_mark_eV": -5.4, "upper_mark_eV": -4.3}, "In 5s": {"electrons_per_atom": 1.6, "centre_eV": -5.33, "lower_mark_eV": -7.0, "upper_mark_eV": -1.6}, "In 5p": {"electrons_per_atom": 2.8, "centre_eV": -1.75, "lower_mark_eV": -4.8, "upper_mark_eV": -0.2}}, "states_at_the_fermi_level_per_eV_per_atom": 0.61, "mean_states_per_eV_per_atom_in_ranges_from_the_fermi_level": {"−1.5 to 0 eV": 0.43, "−0.3 to 0 eV": 0.61, "0 to 0.3 eV": 0.56, "0 to 1.5 eV": 0.5}, "shares_at_the_fermi_level_percent": {"In 5p": 42, "Sr 4d": 33, "Ag 4d": 3, "In 5s": 2, "the rest": 20}, "states_at_the_fermi_level_per_eV_per_atom_of_its_element": {"Sr 4d": 0.61, "Ag 4d": 0.044, "In 5s": 0.045, "In 5p": 1.14}}, "structure": {"cell": {"a": 11.729, "b": 4.879, "c": 9.36, "beta": 112.02}, "sites": [["Sr", "2a", 0, 0, 0], ["Sr", "4i", 0.3619, 0, 0.3066], ["Ag", "4i", 0.0914, 0, 0.4242], ["Ag", "4i", 0.2727, 0, 0.9337], ["In", "4i", 0.3399, 0, 0.671]], "relaxed_in": "r²SCAN", "starting_structure": "a calculated one from the Alexandria database"}, "ground_state": {"method": "r²SCAN", "program": "our DFT code", "energy_above_hull_meV_per_atom": 48, "magnetic_order": "none"}, "notes_on_the_results": {"notes": ["Within 1.5 eV of the Fermi level the density of states, per eV and atom and averaged over about 0.1 eV, is highest (0.64) at −0.10 eV. Within 1.5 eV of the Fermi level it is lowest (0.31) at the lower end of that range."]}, "run_times": {"this_property": ["Our DFT code, r²SCAN single point with density of states, 2 runs (9 atoms, 9×9×9 k-mesh, 16×16×16 k-mesh for the density of states): 96 s to 1.8 min each on 16 vCPUs (AMD EPYC).", "Of these, the runs added for the analysis of the shells (methods run: r²SCAN) used 29 vCPU-minutes.", "Of these, the runs added for the analysis of the Fermi level (methods run: r²SCAN) used 26 vCPU-minutes.", "A calculation may also rest on runs that weren't added for it."]}}